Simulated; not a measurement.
{"formula": "FeGe", "space_group": "P6/mmm", "property": "relaxed structure and ground state", "method": {"name": "vdW-DF3-opt2", "program": "VASP 6.6.1", "in_general": "The crystal is relaxed with density functional theory in VASP, a plane-wave PAW code, using vdW-DF3-opt2, a nonlocal van der Waals functional, with spin. DFT starts from a learned potential's guess (PET-MAD or PET-OMat) where that lies near the starting structure, and from the starting structure too where the guess goes far. A few collinear magnetic orders are tried wherever a moment survives, and the relaxation keeps the starting symmetry unless such an order lowers it. All this is at 0 K, for perfectly ordered crystals, without zero-point energy, spin–orbit coupling or a Hubbard U. VASP gives the energies, forces and stresses, and our own optimiser moves the atoms and the cell, with the stress corrected for the finite cutoff.", "caveats": ["This functional's exchange is a GGA's, which makes a magnetic insulator's gap far too narrow, or closes it. In our test rev-vdW-DF2 gave NiCl₂ 1.0 eV, where HSE06 gave 4.2."]}, "notes": ["This functional's exchange is a GGA's, which makes a magnetic insulator's gap far too narrow, or closes it. In our test rev-vdW-DF2 gave NiCl₂ 1.0 eV, where HSE06 gave 4.2."], "structure": {"cell": {"a": 4.932, "c": 4.016}, "sites": [["Fe", "3f", 0.5, 0, 0], ["Ge", "1a", 0, 0, 0], ["Ge", "2d", "1/3", "2/3", 0.5]], "relaxed_in": "vdW-DF3-opt2", "starting_structure": "a calculated one from the Materials Project", "before_relaxation": {"space_group": "P6/mmm", "cell": {"a": 4.998, "c": 4.116}, "sites": [["Fe", "3f", 0.5, 0, 0], ["Ge", "1a", 0, 0, 0], ["Ge", "2d", "1/3", "2/3", 0.5]]}}, "values": {"volume_Å3_per_atom": 14.1, "density_g_per_cm3": 7.57, "formation_energy_eV_per_atom": -0.131, "band_gap_eV": 0.0, "magnetic_order": "antiferromagnetic", "net_spin_moment_μB_per_formula_unit": 0.0, "largest_atomic_spin_moment_μB": 1.45}, "notes_on_the_results": {"notes": ["Relaxed FeGe: space group P6/mmm, 6 atoms in the primitive cell, 14.10 Å³ per atom, 7.57 g/cm³", "Neighbours: Fe has 6 Ge (4 at 2.46 and 2 at 2.47 Å) and 4 Fe at 2.47 Å. Ge1 has 6 Fe at 2.47 Å. Ge2 has 6 Fe at 2.46 Å and 3 Ge at 2.85 Å.", "Formation energy: −0.131 eV per atom, from ferromagnetic bcc Fe (space group Im-3m) and Ge (space group Fd-3m).", "Magnetism: antiferromagnetic, with no net moment. Spins are parallel out to 2.47 Å, and opposed in all of the Fe–Fe pairs at 4.02 Å and in none at 4.27 Å. The spins form alternating (001) layers, 4.0 Å apart. The moments within atomic spheres, whose radii are about 0.4 of each atom's shortest bond and so grow with it, are Fe ±1.45, Ge1 ±0.07 μB.", "This is the lowest state found from 14 collinear starts. On the structure relaxed from parallel spins, rougher runs with fewer k-points give the states these energies in meV per Fe, by the share of Fe–Fe pairs that are opposed: this order (none at 2.47 Å and all at 4.00 Å), −12.0; parallel, 0; 1/3 at 2.47 Å and all at 4.00 Å, +72; 1/3 at 2.47 Å and none at 4.00 Å, +77. With each relaxed and with the full k-points, this state lies 9.7 meV per Fe below parallel spins. The list leaves out further states, from +131 up.", "Band gap (vdW-DF3-opt2): none, so it is a metal. The density of states at the Fermi level, averaged over about 0.1 eV, is 0.76 per eV per atom."]}, "run_times": {"this_calculation": ["VASP, vdW-DF3-opt2 single point, 20 runs: from 42 s (6 atoms, 392 k-points, light settings) to 62 min (12 atoms, 196 k-points, spin-polarised, light settings) on 16 vCPUs, summing to 2.1 h.", "The learned potential PET-OMat, finite-difference Hessian to precondition DFT's relaxation, 6 runs: from 7 s to 9 s (both of those: 6 atoms) on 4 vCPUs (AMD EPYC), summing to 51 s.", "VASP, vdW-DF3-opt2 relaxation, 6 runs (spin-polarised): from 2.6 min (6 atoms, 288 k-points, 3 steps) to 19 min (12 atoms, 144 k-points, 6 steps) on 16 vCPUs (Intel Xeon), summing to 52 min.", "VASP, vdW-DF3-opt2 single point with band energies (12 atoms, 320 k-points, bands at 88 k-points, spin-polarised): 12 min on 16 vCPUs (Intel Xeon).", "Together these used 51 vCPU-hours."]}}